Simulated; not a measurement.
{"material": "amorphous SiO₂/largely crystalline HfO₂ with an oxide layer of Rb", "family": "dipole layers between amorphous silica and largely crystalline hafnia", "design": {"dopant": "Rb", "codopant": null, "share": 50}, "added_cations_1e14_per_cm2": {"Rb": 7.26}, "method": "Learned potentials made this structure. NEP89 quenched the two films, and PET-MAD relaxed them, and then, with every mass set to 25 u, melted the middle of the stack at 5000 K, held it at 3200 K for 4.5 ps, cooled it to 1400 K in 9 ps and then to 100 K, and relaxed it. r²SCAN at 500 eV (PAW, Γ point, dipole correction) then relaxed it for up to 12 steps, towards 0.12 eV/Å. Atoms tagged 0 stayed where the potentials put them, and those tagged 2 moved as one body. The undoped stacks' and crystalline oxides' values were calculated beforehand in the DFT code, with the same PAW files. A threshold shift is the vacuum step of a blank, which is the same stack with a layer of HfO₂, less this stack's.", "check_against_measurements": "This method missed its check: for six elements, differences between mean shifts were 0.32 V off, where 0.25 was allowed and predicting no change gives 0.44. That supports a large change's direction, and not its size. The other quantities are unchecked. No measured shift was compared for Rb.", "limits": "There is no silicon channel, gate metal or fixed charge, and the layer was put at the interface by hand. The potentials have no explicit long-range electrostatics. PET-MAD's energies favour large dipoles more than r²SCAN's do, so it probably exaggerates differences between layers. The slab's free faces can set its gap. The melt's height is fixed by an assumed volume for each oxide, which the added thickness mostly repeats.", "note": "This is one small glass. Its step scatters from glass to glass by 0.6 to 1.2 V, depending on the layer, so only the mean of many is a prediction. A state's shares are as the DFT code divides it among the atoms, and another division would give other shares.", "zero_of_the_shifts": "The blank only adds HfO₂ to HfO₂, which should shift nothing, yet its vacuum step lies 0.26 ± 0.05 V from that of the stack with no layer, for an unknown cause. So the zero of these shifts is unsure by about that much, and those from the blank were mostly more negative than the measured ones.", "threshold_shift_of_all_cells_V": {"mean": -2.166, "standard_error": 0.126, "cells": 112, "mean_from_the_stack_with_no_layer": -1.906}, "r2SCAN": {"vacuum_step_hafnia_less_silica_eV": -0.303, "slab_gap_eV": 3.632, "highest_filled_state_shares": {"O": 0.92, "Si": 0.0, "Hf": 0.06, "Rb": 0.03}, "lowest_empty_state_shares": {"O": 0.5, "Si": 0.09, "Hf": 0.06, "Rb": 0.35}, "threshold_shift_V": -1.558, "largest_force_left_eV_per_angstrom": 0.084, "dopants": {"Rb": {"effective_coordination_number": 4.0, "oxygen_bond_angstrom": 2.812, "share_of_its_oxygens_on_Si": 0.71, "share_of_its_oxygens_on_Hf": 0.33}}, "Si_O_Si_bridges": 44, "oxygens_on_one_Si": 8, "O_O_bonds": 0}, "structure_from_the_learned_potentials": {"cell_angstrom": [10.5, 10.5, 29.0], "elements": "O O O O Si O Si O O O O O Si O O Si Si Si O Si Si O O O Si O Si O O Si O O O Si O O O O O Si Si O O Si O O O O O Si Si O O O O O O Si Si O Si O O O Si Si O O Si O O Si O Hf Hf O O O O O O O O O O O O Hf O O Hf Hf O O O Hf Hf O O Hf O Hf Hf O Hf Hf Hf Hf O O Hf O Hf O O O O O O O O O O Hf O O O O Hf Hf Hf Hf O O O O Hf O Hf O O Hf O O Rb Rb Rb O O Rb O O Rb Rb Rb Rb", "tags": "010011110010000101000110111100010010000011101100100010111111000110101101212112222211122112221222111211121121112222121111211121222112122222212111111111111111", "positions_angstrom": [[7.958, 3.794, 7.42], [6.39, 8.871, 9.811], [5.118, 6.359, 5.12], [9.864, 5.05, 5.869], [2.916, 9.619, 9.375], [0.772, 2.726, 9.529], [2.999, 4.489, 10.86], [3.08, 9.536, 15.278], [9.252, 0.925, 7.571], [0.346, 1.408, 5.438], [4.578, 4.856, 11.136], [6.62, 9.999, 7.434], [1.799, 3.466, 8.382], [5.679, 4.941, 7.209], [5.818, 0.955, 5.261], [1.691, 7.463, 11.095], [1.825, 1.175, 6.116], [1.947, 9.504, 16.376], [1.164, 7.209, 6.327], [4.845, 2.131, 5.812], [5.746, 4.946, 5.576], [6.362, 3.667, 9.481], [5.875, 2.639, 11.805], [1.703, 10.051, 6.121], [0.933, 1.201, 10.075], [6.759, 7.713, 12.073], [7.859, 6.475, 11.717], [7.075, 5.031, 11.598], [5.318, 7.782, 7.45], [0.31, 5.913, 6.901], [3.46, 8.271, 5.775], [2.389, 3.504, 11.925], [8.858, 8.914, 8.6], [5.643, 9.071, 8.383], [2.881, 8.557, 10.595], [2.117, 8.838, 8.2], [7.311, 4.863, 5.111], [4.976, 3.59, 5.06], [1.847, 2.175, 7.404], [2.095, 8.552, 6.602], [9.53, 7.511, 9.23], [8.504, 9.566, 11.666], [8.382, 0.829, 9.924], [9.296, 1.217, 5.942], [1.419, 7.74, 12.615], [3.051, 3.898, 9.283], [4.357, 10.012, 8.701], [9.771, 6.56, 7.926], [8.435, 6.808, 10.21], [6.4, 3.652, 7.893], [5.002, 7.804, 5.85], [8.697, 2.614, 5.366], [0.381, 7.696, 10.091], [8.28, 0.032, 5.392], [0.243, 10.493, 9.266], [8.149, 1.542, 12.511], [2.201, 5.932, 10.767], [9.203, 10.463, 8.795], [6.476, 1.412, 12.683], [6.084, 10.417, 11.984], [6.719, 10.214, 5.797], [3.318, 1.574, 5.538], [5.481, 2.404, 7.322], [0.044, 1.083, 11.508], [8.951, 0.638, 11.437], [8.514, 4.124, 5.923], [2.445, 0.578, 10.054], [6.064, 8.851, 5.172], [5.953, 4.041, 10.987], [8.858, 6.308, 12.906], [1.253, 4.799, 7.633], [6.899, 9.154, 11.326], [6.313, 2.414, 22.117], [8.853, 9.416, 19.764], [7.778, 2.412, 23.509], [10.322, 9.408, 18.428], [10.201, 4.143, 20.295], [1.06, 5.915, 22.12], [1.06, 9.419, 22.116], [1.063, 2.418, 22.126], [9.036, 9.428, 21.919], [3.824, 7.668, 23.876], [7.76, 4.366, 19.474], [10.178, 2.498, 18.249], [1.021, 0.361, 16.413], [6.63, 4.16, 23.939], [3.787, 9.429, 21.92], [0.934, 0.771, 18.466], [2.18, 2.55, 18.187], [3.822, 4.166, 23.886], [5.2, 7.663, 22.41], [7.783, 5.912, 23.508], [7.425, 2.206, 18.26], [1.385, 7.667, 23.928], [9.038, 2.416, 21.927], [5.194, 0.665, 22.409], [6.095, 3.962, 18.287], [2.268, 5.794, 18.163], [7.677, 0.665, 20.25], [10.444, 0.668, 22.411], [4.885, 2.246, 18.317], [6.206, 7.823, 18.251], [3.586, 9.399, 19.77], [6.636, 7.663, 23.935], [3.701, 5.929, 19.759], [6.265, 0.637, 18.825], [7.783, 9.416, 23.505], [3.526, 2.422, 19.822], [10.167, 0.748, 20.191], [2.36, 9.481, 18.017], [2.532, 5.915, 23.505], [6.31, 9.414, 22.12], [2.531, 2.416, 23.514], [9.07, 4.167, 23.883], [2.399, 0.653, 19.92], [1.378, 0.665, 23.938], [2.412, 4.19, 20.152], [4.914, 7.719, 20.255], [10.224, 5.888, 18.269], [6.208, 3.97, 16.422], [9.07, 0.664, 23.884], [2.432, 7.68, 19.858], [4.91, 4.102, 20.225], [8.96, 5.933, 19.846], [6.627, 0.665, 23.934], [7.5, 9.63, 18.228], [3.82, 0.668, 23.882], [1.382, 4.169, 23.94], [10.448, 7.668, 22.407], [8.813, 2.42, 19.766], [0.976, 7.604, 18.442], [10.446, 4.164, 22.414], [7.756, 7.501, 19.563], [9.037, 5.918, 21.923], [9.074, 7.669, 23.876], [3.79, 5.912, 21.923], [2.531, 9.419, 23.504], [3.787, 2.42, 21.928], [5.195, 4.161, 22.414], [10.216, 7.646, 20.268], [6.311, 5.911, 22.124], [1.053, 4.193, 18.711], [4.903, 0.641, 20.333], [5.205, 5.921, 18.377], [9.765, 8.348, 14.322], [5.709, 9.342, 14.912], [8.396, 2.318, 15.751], [6.64, 7.486, 16.472], [4.976, 9.514, 18.262], [10.266, 4.214, 11.802], [1.132, 8.056, 16.409], [6.043, 1.425, 14.182], [2.828, 0.346, 12.854], [2.748, 6.655, 14.68], [3.902, 2.296, 15.755], [6.551, 5.662, 14.55]]}, "structure_after_r2SCAN": {"cell_angstrom": [10.5, 10.5, 29.0], "elements": "O O O O Si O Si O O O O O Si O O Si Si Si O Si Si O O O Si O Si O O Si O O O Si O O O O O Si Si O O Si O O O O O Si Si O O O O O O Si Si O Si O O O Si Si O O Si O O Si O Hf Hf O O O O O O O O O O O O Hf O O Hf Hf O O O Hf Hf O O Hf O Hf Hf O Hf Hf Hf Hf O O Hf O Hf O O O O O O O O O O Hf O O O O Hf Hf Hf Hf O O O O Hf O Hf O O Hf O O Rb Rb Rb O O Rb O O Rb Rb Rb Rb", "tags": "010011110010000101000110111100010010000011101100100010111111000110101101212112222211122112221222111211121121112222121111211121222112122222212111111111111111", "positions_angstrom": [[7.958, 3.794, 7.42], [6.39, 8.848, 9.802], [5.118, 6.359, 5.12], [9.864, 5.05, 5.869], [2.92, 9.616, 9.375], [0.785, 2.72, 9.532], [3.009, 4.483, 10.839], [3.198, 9.227, 15.279], [9.252, 0.925, 7.571], [0.346, 1.408, 5.438], [4.592, 4.812, 11.124], [6.62, 9.999, 7.434], [1.799, 3.466, 8.382], [5.679, 4.941, 7.209], [5.818, 0.955, 5.261], [1.695, 7.448, 11.076], [1.825, 1.175, 6.116], [2.047, 9.244, 16.364], [1.164, 7.209, 6.327], [4.845, 2.131, 5.812], [5.746, 4.946, 5.576], [6.369, 3.625, 9.48], [5.918, 2.604, 11.815], [1.703, 10.051, 6.121], [0.949, 1.198, 10.093], [6.766, 7.669, 12.053], [7.875, 6.447, 11.694], [7.099, 4.997, 11.589], [5.318, 7.782, 7.45], [0.31, 5.913, 6.901], [3.46, 8.271, 5.775], [2.368, 3.513, 11.894], [8.858, 8.914, 8.6], [5.643, 9.071, 8.383], [2.889, 8.535, 10.574], [2.117, 8.838, 8.2], [7.311, 4.863, 5.111], [4.976, 3.59, 5.06], [1.847, 2.175, 7.404], [2.095, 8.552, 6.602], [9.525, 7.506, 9.23], [8.516, 9.518, 11.631], [8.401, 0.824, 9.928], [9.296, 1.217, 5.942], [1.448, 7.76, 12.596], [3.062, 3.898, 9.261], [4.357, 10.012, 8.701], [9.771, 6.56, 7.926], [8.419, 6.795, 10.181], [6.4, 3.652, 7.893], [5.002, 7.804, 5.85], [8.697, 2.614, 5.366], [0.378, 7.687, 10.088], [8.28, 0.032, 5.392], [0.259, 10.503, 9.255], [8.161, 1.472, 12.529], [2.227, 5.935, 10.737], [9.218, 10.462, 8.797], [6.483, 1.355, 12.687], [6.095, 10.375, 11.967], [6.719, 10.214, 5.797], [3.318, 1.574, 5.538], [5.481, 2.404, 7.322], [0.051, 1.047, 11.514], [8.96, 0.595, 11.438], [8.514, 4.124, 5.923], [2.454, 0.566, 10.061], [6.064, 8.851, 5.172], [5.971, 4.003, 10.992], [8.92, 6.301, 12.845], [1.253, 4.799, 7.633], [6.908, 9.113, 11.317], [6.392, 2.181, 22.094], [8.951, 9.183, 19.738], [7.856, 2.178, 23.486], [10.417, 9.176, 18.404], [10.288, 3.906, 20.271], [1.139, 5.681, 22.097], [1.139, 9.186, 22.094], [1.142, 2.184, 22.103], [9.114, 9.194, 21.896], [3.903, 7.435, 23.853], [7.857, 4.135, 19.446], [10.27, 2.265, 18.216], [1.141, 0.116, 16.366], [6.709, 3.926, 23.916], [3.866, 9.195, 21.897], [1.033, 0.534, 18.44], [2.276, 2.319, 18.165], [3.901, 3.933, 23.863], [5.279, 7.429, 22.387], [7.861, 5.678, 23.485], [7.521, 1.971, 18.242], [1.464, 7.434, 23.906], [9.117, 2.182, 21.904], [5.273, 0.431, 22.386], [6.191, 3.724, 18.277], [2.363, 5.557, 18.145], [7.769, 0.434, 20.238], [10.523, 0.434, 22.388], [4.977, 2.008, 18.288], [6.295, 7.593, 18.241], [3.681, 9.167, 19.749], [6.714, 7.429, 23.912], [3.79, 5.697, 19.736], [6.363, 0.407, 18.818], [7.861, 9.183, 23.482], [3.62, 2.185, 19.798], [10.26, 0.517, 20.153], [2.455, 9.247, 17.991], [2.611, 5.681, 23.482], [6.388, 9.18, 22.097], [2.61, 2.182, 23.491], [9.149, 3.933, 23.86], [2.486, 0.415, 19.887], [1.457, 0.431, 23.915], [2.498, 3.955, 20.137], [5.001, 7.488, 20.228], [10.317, 5.652, 18.25], [6.311, 3.755, 16.411], [9.148, 0.43, 23.861], [2.521, 7.452, 19.83], [4.998, 3.861, 20.194], [9.046, 5.697, 19.827], [6.706, 0.431, 23.912], [7.598, 9.404, 18.211], [3.899, 0.434, 23.859], [1.46, 3.935, 23.918], [10.526, 7.434, 22.384], [8.912, 2.188, 19.739], [1.065, 7.357, 18.43], [10.525, 3.931, 22.392], [7.854, 7.262, 19.532], [9.116, 5.684, 21.9], [9.153, 7.435, 23.853], [3.868, 5.679, 21.9], [2.61, 9.186, 23.481], [3.866, 2.186, 21.905], [5.273, 3.928, 22.391], [10.31, 7.412, 20.238], [6.39, 5.677, 22.101], [1.148, 3.956, 18.703], [4.985, 0.412, 20.309], [5.302, 5.688, 18.376], [9.822, 8.289, 14.346], [5.834, 9.259, 15.033], [8.46, 2.081, 15.745], [6.734, 7.276, 16.458], [5.069, 9.282, 18.241], [10.246, 4.106, 11.893], [1.212, 7.811, 16.389], [6.057, 1.34, 14.184], [2.752, -0.116, 12.891], [2.793, 6.453, 14.599], [3.93, 2.148, 15.755], [6.702, 5.473, 14.577]]}, "run_times": ["melt and quench of 2 cells with the learned potential PET-MAD, 64 runs (156 atoms): 2,021 to 5,232 s each on 4 vCPUs (AMD EPYC, Intel Xeon).", "r²SCAN relaxation, 121 runs (156 atoms): 140 to 1,164 s each on 16 vCPUs (AMD EPYC, Intel Xeon).", "HSE06 single point, 4 runs (156 atoms): 389 to 1,005 s each on 16 vCPUs (AMD EPYC, Intel Xeon)."]}